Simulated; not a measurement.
{"formula": "Sc2AuSi2", "space_group": "C2/m", "property": "plasma frequency and Fermi velocity", "method": {"name": "r²SCAN", "program": "Our DFT code and BoltzTraP2 26.3.1", "known_error": "In our tests on 28 metals, its plasma frequencies missed the measured ones by 13% in the median and were mostly too high, most of all in the magnets Fe and FeSn, at 1.7 and 2.6 times the measured."}, "notes": ["BoltzTraP2 interpolated the bands from 2466 irreducible k-points. The sums over the Fermi surface are at 300 K, without spin–orbit coupling. The plasma frequency is Drude's, unscreened. All electrons are taken to have one mean free path λ, which isn't calculated. Correlations that make electrons heavier are left out."], "caution": "The crystal's structure or ground state is in some doubt; see the notes after the results.", "structure": {"cell": {"a": 10.117, "b": 4.108, "c": 9.636, "beta": 117.39}, "sites": [["Sc", "4i", 0.0037, 0, 0.1839], ["Sc", "4i", 0.1837, 0, 0.5983], ["Au", "4i", 0.281, 0, 0.154], ["Si", "4i", 0.3702, 0, 0.9328], ["Si", "4i", 0.4664, 0, 0.6067]], "relaxed_in": "r²SCAN", "starting_structure": "a calculated one from the Alexandria database"}, "values": {"plasma_frequency_eV": 3.13, "rms_fermi_velocity_1e5_m_per_s": 3.6, "resistivity_times_mean_free_path_1e-16_ohm_m2": 19.9, "lowest_plasma_frequency_eV": 2.37, "highest_plasma_frequency_eV": 3.85, "resistivity_times_mean_free_path_along_best_axis_1e-16_ohm_m2": 13.6, "resistivity_times_mean_free_path_along_worst_axis_1e-16_ohm_m2": 33.1}, "ground_state": {"method": "r²SCAN", "program": "our DFT code", "energy_above_hull_meV_per_atom": 37, "magnetic_order": "none"}, "repeats": [{"of": "a sum over the Fermi surface", "report": ["Fermi surface at 300 K, on the structure that our DFT code relaxed, by BoltzTraP2 on VASP's bands in r²SCAN without spin–orbit coupling.", "The plasma frequency is 3.85 eV at 10° from [10−1], 2.99 at 7° from [101] and 2.37 along b, with a root mean square of 3.13. The root-mean-square velocity is 3.61 × 10⁵ m/s. On its own k-mesh and at 300 K, this sum has 0.51 states per eV and atom at the Fermi level.", "With one mean free path for all electrons, the resistivity times that path is 13.6 × 10⁻¹⁶ Ω m² at 19° from c, 21.3 at 19° from the normal to the bc plane and 33.1 along b, with a harmonic mean of 19.9.", "Each run chooses its own uniform k-mesh, which here has 9,555 points, so part of any difference from another run may be the mesh's."], "run_times": {"this_calculation": ["BoltzTraP2, band interpolation and Boltzmann transport, 4 runs (10 atoms, 5 bands): from 3 s (134 irreducible k-points) to 35 s (2,466 irreducible k-points) on 4 vCPUs (AMD EPYC), summing to 49 s."]}}], "notes_on_the_results": {"notes": ["The plasma frequency is 3.85 eV at 10° from [10−1], 2.99 at 7° from [101] and 2.37 along b, with a root mean square of 3.13. On their own k-mesh, these sums have 0.51 states per eV and atom at the Fermi level.", "The resistivity times λ is 13.6 × 10⁻¹⁶ Ω m² at 19° from c, 21.3 at 19° from the normal to the bc plane and 33.1 along b, with a harmonic mean of 19.9.", "The remaining notes are on the crystal's structure and ground state.", "Another structure of this formula, one from OQMD in space group P4/mbm, lies 26 meV per atom below the crystal."]}, "run_times": {"this_property": ["Our DFT code, r²SCAN single point with band energies, 8 runs (10 atoms, 288 k-points): from 12 s (bands at 134 k-points) to 26 s (bands at 1,233 k-points) on 16 vCPUs, summing to 2.3 min.", "BoltzTraP2, band interpolation and Boltzmann transport, 4 runs (10 atoms, 5 bands): from 3 s (134 irreducible k-points) to 30 s (2,466 irreducible k-points) on 4 vCPUs (AMD EPYC), summing to 42 s.", "Together these used 39 vCPU-minutes."]}}